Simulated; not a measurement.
{"formula": "CaZn2Ge2", "space_group": "I4/mmm", "property": "Seebeck coefficient against doping and temperature", "of": {"carriers": "electrons"}, "method": {"name": "Boltzmann equation at a constant relaxation time, on r²SCAN's bands with spin–orbit coupling", "program": "The DFT code and BoltzTraP2 26.3.1", "known_error": "In our tests on six undoped semimetals at 300 K, it had the wrong sign in four, and missed the measured coefficients by 9 to 177 μV/K. In later tests with the DFT code on ScAs and WSi₂, whose bands overlap by over 1 eV, it had the right signs, and missed their small coefficients by up to 7 μV/K. Our only test on a doped crystal whose bands overlap by over 0.1 eV in r²SCAN was Cu₃SbSe₄, which is really a semiconductor, and there it missed measured coefficients by up to 340 μV/K."}, "notes": ["Each mass is that of one parabolic band with as many electrons and the same conductivity or Seebeck coefficient. Those are of the electrons alone, and count the undoped crystal's own among them.", "The values without an axis are for grains of all orientations side by side.", "While one sign of carrier conducts, the coefficient depends on how the relaxation time changes with energy, and not on its length. The second set of values has scattering in proportion to the density of states, which in doped crystals missed measurements by more, nearly always falling short, and sometimes had the wrong sign. Among undoped semimetals it had the measured sign in CoSi, NbP, NbAs, TaAs and ScAs, but on r²SCAN's bands not in Fe₂VAl.", "Doping only moves the Fermi level in the static crystal's bands, which is crude at 10²¹ per cm³. Phonon drag and polarons are left out, and whether the crystal can be so doped or so heated isn't calculated.", "The remaining notes are on the crystal's structure and ground state.", "A real form can lie above another if it is made at high pressure or temperature. DFT can also misrank two forms, as r²SCAN puts rutile above anatase, and hcp Co above bcc."], "caution": "Some of these results are doubtful; see the notes after them.", "structure": {"cell": {"a": 4.259, "c": 10.576}, "sites": [["Ca", "2a", 0, 0, 0], ["Zn", "4d", 0, 0.5, 0.25], ["Ge", "4e", 0, 0, 0.3827]], "relaxed_in": "r²SCAN", "starting_structure": "a measured one from the Crystallography Open Database"}, "values": {"seebeck_coefficient_microvolt_per_K": null}, "ground_state": {"method": "r²SCAN", "program": "dft", "energy_above_hull_meV_per_atom": 23, "magnetic_order": "none"}, "notes_on_the_results": {"notes": ["The interpolation misses further points by about 13 meV, which is more than our check allows. So the figures are only a guide, and aren't counted as this crystal's values.", "The undoped crystal's own electrons and holes change the coefficient by 10 μV/K or more up to 10²¹ per cm³ at 300 K, up to 10²¹ at 600 K and up to 10²¹ at 900 K, and the second set's often at heavier doping and lower temperature too. Those values, of which some even have their sign reversed, hang on the overlap, and on giving electrons and holes the same relaxation time. r²SCAN can close a real gap.", "The bands have an overlap of 1.05 eV, against an overlap of 1.08 eV without spin–orbit coupling. A narrow gap or an overlap can change much with the method, and these results with it.", "Within 0.3 eV of their bottom, the conduction bands have minima at a point near k = (0, 0, 0.25) (2 valleys) and at the zone-boundary point k = (0.5, 0.5, 0.5) (2 valleys, 0.06 eV higher). Here k is in the reciprocal axes of the conventional cell. Valleys with a barrier of under 15 meV between them count as one.", "BoltzTraP2 interpolated the bands from 782 k-points that symmetry leaves distinct, and misses further points in and around the overlap by about 13 meV.", "If the real crystal has a gap, even HSE06 may leave it too narrow or closed, since the structure was relaxed without one, which can move the bonds that set it.", "The undoped values hang on the overlap, and the coefficient above all on the assumption that electrons and holes have the same relaxation time. At 900 K the two sets disagree even in its sign, so the bands alone don't settle it.", "The highest power factor is sought among the dopings of 10¹⁷ to 10²¹ per cm³ that give the coefficient the carriers' own sign, and leave the Fermi level within 0.5 eV of the overlap. At 600 and 900 K it is still rising at one of those limits. At 300 K there is no such doping. At 600 and 900 K its coefficient is under 100 μV/K in size, so the carriers' own conduction of heat would leave a poor thermoelectric.", "The remaining notes are on the crystal's structure and ground state.", "Another structure of this formula, one from Alexandria in space group P4/nmm, lies 6 meV per atom below the crystal."]}, "run_times": {"this_property": ["r²SCAN+SOC single point with band energies, 4 runs (5 atoms, 512 k-points): from 7 s (bands at 48 k-points) to 26 s (bands at 269 k-points) on 16 vCPUs (AMD EPYC), summing to 82 s.", "BoltzTraP2, band interpolation and Boltzmann transport (5 atoms, 6 bands, 782 irreducible k-points): 22 s on 4 vCPUs (AMD EPYC).", "BoltzTraP2, band interpolation and search for valleys (5 atoms, 6 bands, 782 irreducible k-points): 19 s on 4 vCPUs (AMD EPYC).", "Together these used 25 vCPU-minutes."]}}